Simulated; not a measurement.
{"formula": "Ba2YBiO6", "space_group": "Pn-3", "property": "relaxed structure and formation energy", "method": {"name": "r²SCAN", "program": "dft", "known_error": "On oxides and halides in our tests, it missed measured formation enthalpies by 0.07 eV per atom and volumes by 1% on average. Its competing phases and elements may have used any of our builds. Put on one zero, their energies agreed within 0.13 meV per atom in nine of ten, but about one magnetic run in fifty ended in another state."}, "notes": ["The values with spin–orbit coupling rest on a further run, with no atom moved. All the others leave it out. In our tests on four compounds of Pb, formation energies lay 0.12 eV per atom below measured enthalpies on average without the coupling, and 0.03 below with it.", "The hull is built from a list of measured and predicted phases of these elements, in the same method. Most of those were relaxed by a learned potential and then loosely by DFT, which in a few left the potential's cell as it was.", "In our tests the cohesive energies of 22 transition metals missed by 0.4 eV per atom on average, and a compound carries its elements' errors in proportion.", "Without spin–orbit coupling, which lowers free atoms of Tl, Pb, Bi and Po, the cohesive energy is too high.", "A label such as Ba1 counts that element's sites, in the structure's order.", "The formation energy is relative to bcc Ba, hcp Y (ferromagnetic in r²SCAN, unlike the real metal; the moments lower that metal by about 40 meV per Y atom), rhombohedral Bi and O₂ molecules.", "The gap in r²SCAN is typically 20 to 30% too narrow, by our tests."], "caution": "Some of these results are doubtful; see the notes after them.", "structure": {"origin_choice": 2, "cell": {"a": 8.601}, "sites": [["Ba", "2a", 0.25, 0.25, 0.25], ["Ba", "6d", 0.25, 0.75, 0.75], ["Y", "4b", 0, 0, 0], ["Bi", "4c", 0.5, 0.5, 0.5], ["O", "24h", 0.014, 0.515, 0.7573]], "relaxed_in": "r²SCAN", "before_relaxation": {"source": "a calculated one from the Materials Project", "space_group": "Pn-3", "origin_choice": 2, "cell": {"a": 8.721}, "sites": [["Ba", "2a", 0.25, 0.25, 0.25], ["Ba", "6d", 0.25, 0.75, 0.75], ["Y", "4b", 0, 0, 0], ["Bi", "4c", 0.5, 0.5, 0.5], ["O", "24h", 0.0169, 0.5179, 0.7562]]}}, "values": {"formation_energy_eV_per_atom": -2.669, "energy_above_hull_meV_per_atom": 5, "cohesive_energy_eV_per_atom": 5.42, "band_gap_eV": 2.76, "gap_is_direct": true, "least_direct_gap_eV": 2.76, "density_g_per_cm3": 6.98, "volume_Å3_per_atom": 15.9, "magnetic_order": "none", "formation_energy_with_spin_orbit_eV_per_atom": -2.622, "band_gap_with_spin_orbit_eV": 2.8, "least_direct_gap_with_spin_orbit_eV": 2.8, "dimensions_of_bonding": 3, "is_polar": false, "nearest_neighbours_Å": {"Bi–O": 2.09, "Y–O": 2.22, "Ba–O": 2.86}, "neighbours": {"Ba1": "12 O at 3.04 Å [BaO₁₂ cuboctahedron]", "Ba2": "12 O (4 at 2.86, 4 at 3.05 and 4 at 3.22 Å) [BaO₁₂ cuboctahedron]", "Y": "6 O at 2.22 Å [YO₆ octahedron]", "Bi": "6 O at 2.09 Å [BiO₆ octahedron]", "O": "1 Bi at 2.09 Å, 1 Y at 2.22 Å and 4 Ba at 2.86 to 3.22 Å"}, "shortest_distances_of_other_pairs_Å": {"Ba–Y": 3.72, "Ba–Bi": 3.72}, "lowest_mixture_of_other_formulas": [{"formula": "Ba4Bi2O9", "space_group": "P-1", "share_of_atoms": 0.75, "formation_energy_eV_per_atom": -2.152, "structure_is_by_analogy": true}, {"formula": "Y2O3", "space_group": "Ia-3", "share_of_atoms": 0.25, "formation_energy_eV_per_atom": -3.871, "structure_is_from": "the Materials Project"}], "energy_above_that_mixture_meV_per_atom": -87}, "measured": ["Measured at an unlisted temperature, in space group Fm-3m: a = 8.568 Å (Lenz and Müller-Buschbaum, Journal of the Less Common Metals, 1990; COD 2002487). The relaxed volume is 1.2% larger. The relaxed crystal is less symmetric than the measured one: its atoms are displaced by up to 0.18 Å. The measured crystal has a quarter as many atoms in its primitive cell.", "Measured on Ba2YBiO6 (Fm-3m): volume 15.73 Å³/atom (diffraction)."], "notes_on_the_results": {"notes": ["A learned potential took the relaxation's first steps, and DFT finished it. Its relaxation looked for no distortion of lower symmetry, except any that an order of spins or orbitals brings. A separate calculation of its harmonic phonons, in the same method, gave an imaginary mode. That may mean that the crystal would distort at 0 K. These values are for the structure as given.", "Through its 12 O, each Ba shares faces with 6 Ba, 4 Y and 4 Bi, and corners with 12 Ba. Through its 6 O, Y shares faces with 8 Ba, and corners with 6 Bi. Through its 6 O, Bi shares faces with 8 Ba, and corners with 6 Y.", "The crystal lies 5 meV per atom above another structure of this formula, one built by analogy with a form of Ba₂TbBiO₆, in space group C2/m. That structure has a formation energy of −2.674 eV per atom and 15.9 Å³ per atom, and is listed with 10 atoms in its primitive cell. On its own mesh of k-points, that structure's gap is 2.7 eV in r²SCAN.", "Another structure of this formula, a measured one (COD 2002487) in space group Fm-3m, lies 1 meV per atom above the crystal, which counts as a tie, and has nearly the same volume.", "No moments survive from a start with parallel spins.", "The band gap is direct, at Γ."]}, "run_times": {"relaxation_and_ground_state": ["The learned potential PET-MAD, first guess at the structure, which DFT may not use (40 atoms): 12 s on 4 vCPUs (AMD EPYC).", "r²SCAN single point (40 atoms, 3×3×3 k-mesh, spin-polarised): 18 s on 16 vCPUs (Intel Xeon).", "r²SCAN single point, 2 runs (40 atoms): 12 s (3×3×3 k-mesh) and 26 s (54 k-points) on 4 vCPUs (Intel Xeon).", "r²SCAN relaxation (40 atoms, 3×3×3 k-mesh, 5 steps): 22 s on 16 vCPUs (Intel Xeon).", "r²SCAN single point with band energies (40 atoms, 3×3×3 k-mesh, bands at 31 k-points): 35 s on 16 vCPUs (Intel Xeon).", "r²SCAN single point with band energies (40 atoms, 3×3×3 k-mesh, bands at 3 k-points): 16 s on 4 vCPUs (Intel Xeon).", "r²SCAN+SOC single point with band energies, 2 runs (40 atoms, 3×3×3 k-mesh, bands at 10 k-points): 43 to 63 s each on 16 vCPUs (Intel Xeon).", "Together these used 53 vCPU-minutes."]}}